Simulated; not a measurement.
{"fragment": "SiCl2CH3", "formula": "SiCH3Cl2", "face": "CoSi(100)", "about": "Part of a network of reactions for the thermal atomic layer deposition of CoSi on itself. The slab was cut from the crystal at rev-vdW-DF2's lattice (a = 4.419 Å), and is 7.5 Å thick, with its lowest 50% of atoms held and Co and Si outermost. In rev-vdW-DF2 it had the lowest surface energy, by only 1 to 3%, of 29 endings of 6 low-index faces that aren't polar, each in its smallest cell, at chemical potentials midway between those of the film's equilibria with its two neighbouring solids. In rev-vdW-DF2's tests of this slab with Cl, CO and an adatom, a finer k-mesh than the energies' moved an energy of adsorption by up to 0.008 eV (0.5%), a wider cell (where the site was the same) by 0.005 eV (0.3%), and more held layers by 0.01 eV (0.7%), where the percentages are of those energies' mean size. The clean slab has no moment in rev-vdW-DF2, but r²SCAN+rVV10 has a magnetic state that is 20 meV an atom lower, which isn't used.", "method": "Plane-wave PAW DFT. rev-vdW-DF2 made the structures and vibrations, from starts that learned potentials proposed, and r²SCAN+rVV10, optB88-vdW and RPBE are single points on those structures. optB88-vdW is close kin to rev-vdW-DF2, so their agreement shows little, and RPBE has no dispersion, so it binds large fragments too weakly. A star marks what is adsorbed. Each fragment is alone in its cell on a clean face, where a film that grows is crowded and rough. Energies are electronic, with no zero-point energy unless they say so. The slab is Co48Si48, with its lowest 48 atoms held, in a cell of 1.17 nm² by 25 Å, with a dipole correction. Its k-mesh is 2×2 shifted for structures and 3×3 for energies, which are extrapolated from a Gaussian smearing of 0.2 eV. Each energy had a search for lower electronic states. rev-vdW-DF2's also tested for a magnet, and the other methods have spin only where it found one. Free molecules and solids were relaxed in rev-vdW-DF2 too, in cells and meshes of their own, and each method has one cutoff for them and the slab. Atoms count as bonded within 1.22 times the sum of their covalent radii plus 0.1 Å, and hollows of different stacking aren't told apart. Wavenumbers are with the slab held still, so by the reduced mass the stretch of a bond to one of its atoms is too low, by up to about half where that atom is much the lighter.", "search": "The learned potential PET-MAD relaxed 112 starts, which were made by docking it at random sites. It then tried 64 changes to the lowest. Another learned potential relaxed 144 more starts. DFT relaxed 5 of the proposed structures.", "known_errors": ["Against 9 binding energies of H, O and small molecules on Ru, Rh and Ir, derived from measurements, the mean absolute error was 0.33 eV (29% of the mean size) in rev-vdW-DF2, 0.49 (43%) in r²SCAN+rVV10, 0.33 (29%) in optB88-vdW and 0.29 (25%) in RPBE. In rev-vdW-DF2, all of them were too strong. RPBE's error is mostly that of NH₃ and two alkanes, which it binds too weakly or not at all. In rev-vdW-DF2, 7 differences between them of over 0.2 eV (0.61 on average) were 25% off, and 100% had the right sign. So rev-vdW-DF2 missed our pass mark (0.2 eV and 25%, with differences under 50% off and 85% right in sign). Trends between faces are barely tested. No measured case had a halogen, a precursor or a large ligand, or was on Mo or a compound.", "A random 75 early fragments were searched again, about three times as hard and from another seed. In rev-vdW-DF2 that found a state over 0.1 eV lower (3% of a mean formation energy) in 6 of them, by at most 0.8 eV. The larger ones among them had had about 50 to 65 starts on PET-MAD, where later ones have 112."], "first_starts_that_became_something_else_on_PET-MAD": {"SiClCH3* + Cl*": 8}, "formation_energy_eV": {"reaction": "CH4(g) + SiH4(g) + 2 HCl(g) → SiCl2CH3* + 3.5 H2(g)", "rev-vdW-DF2": -2.86, "r²SCAN+rVV10": -2.96, "optB88-vdW": -2.92, "RPBE": -1.63, "range": "1.33 eV, 51% of their mean size (0.10 eV without RPBE)", "signs": "agree"}, "in_rev-vdW-DF2": {"bonded": "Si to 1 Co; Cl to 1 Co", "bonds_to_the_slab_Å": {"Si5–Co(s)": [2.23], "Cl6–Co(s)": [2.41]}, "own_bonds_Å": {"C1–H2": 1.1, "C1–H3": 1.1, "C1–H4": 1.1, "C1–Si5": 1.88, "Si5–Cl6": 2.27, "Si5–Cl7": 2.15}, "bader_charge_e": -0.16, "bader_charges_e": {"C1": -0.71, "H2": 0.04, "H3": 0.02, "H4": 0.03, "Si5": 1.85, "Cl6": -0.67, "Cl7": -0.72}, "work_function_eV": {"clean": 4.79, "with_it": 4.86}, "d_band_centre_of_the_bonded_atoms_when_clean_eV": -1.05, "largest_move_of_a_slab_atom_Å": 0.2, "wavenumbers_cm-1": "29 59 77 111 136 166 169 182 200 273 310 416 681 755 770 1223 1391 1394 2941 3018 3033", "poses_and_their_eV_above_it_on_the_structures_mesh": [["Si to 1 Co; Cl to 1 Co", 0.0], ["Si to 1 Co; Cl to 1 Co", 0.03], ["Si to 1 Co; Cl to 1 Si", 0.07], ["Si to 2 Co and 3 Si; Cl to 1 Co (×2)", 0.26], ["Si to 2 Co and 1 Si; Cl to 1 Co (×2)", 0.27]], "structure_Å": "C1 0.00 0.00 3.56; H2 -0.59 -0.17 4.47; H3 0.59 -0.90 3.33; H4 0.70 0.83 3.74; Si5 -1.10 0.44 2.10; Cl6 -2.53 -1.32 2.20; Cl7 -2.45 1.89 2.93; Co(s) -0.37 0.97 0.06; Co(s) -3.36 -2.01 0.05"}, "run_times": ["a search for a fragment's poses with the learned potential PET-MAD (103 atoms): 698 s on 16 vCPUs (AMD EPYC).", "relaxations with a learned potential, and not DFT (103 atoms): 18 s on one shared H100.", "rev-vdW-DF2 relaxation of a slab, 6 runs (96 to 103 atoms): 26 to 286 s each on 16 vCPUs (AMD EPYC, Intel Xeon).", "rev-vdW-DF2 single point on a slab, with a search for lower electronic states, 3 runs (96 to 103 atoms): 18 to 417 s each on 16 vCPUs (AMD EPYC).", "r²SCAN+rVV10 single point on a slab, with a search for lower electronic states, 2 runs (96 to 103 atoms): 173 to 243 s each on 16 vCPUs (AMD EPYC).", "optB88-vdW single point on a slab, with a search for lower electronic states, 2 runs (96 to 103 atoms): 42 to 76 s each on 16 vCPUs (AMD EPYC).", "RPBE single point on a slab, with a search for lower electronic states, 2 runs (96 to 103 atoms): 36 to 76 s each on 16 vCPUs (AMD EPYC).", "rev-vdW-DF2 force constants of an adsorbate by finite differences in the DFT code, 2 runs (103 atoms): 366 to 435 s each on 16 vCPUs (AMD EPYC)."]}